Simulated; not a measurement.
{"formula": "ZrTiRh4Zn2", "space_group": "P4/mmm", "property": "electric field gradients and quadrupole couplings", "method": {"name": "r²SCAN", "program": "dft", "known_error": "In our tests on 74 crystals, 83 quadrupole couplings of various elements lay typically 10% from the measured ones, and within 25% four times in five, though small ones can be far off."}, "notes": ["The gradients are for atoms at rest. Vzz is the tensor's principal value of largest size. A coupling is the size of eQVzz/h, for the isotope's tabulated quadrupole moment Q (Stone, IAEA, INDC(NDS)-0833, 2021). A site's number counts its element's sites in the structure's order."], "caution": "Some of these results are doubtful; see the notes after them.", "values": {"sites": {"Zr": {"Vzz_1e21_V_per_m2": 0.61, "asymmetry": 0.0, "isotope": "91Zr", "quadrupole_coupling_size_MHz": 2.61, "highest_NQR_line_MHz": 0.784}, "Ti": {"Vzz_1e21_V_per_m2": -0.26, "asymmetry": 0.0, "isotope": "49Ti", "quadrupole_coupling_size_MHz": 1.53, "highest_NQR_line_MHz": 0.328}, "Rh": {"Vzz_1e21_V_per_m2": 0.56, "asymmetry": 0.78}, "Zn1": {"Vzz_1e21_V_per_m2": -0.21, "asymmetry": 0.0, "Vzz_axis": "along c", "isotope": "67Zn", "quadrupole_coupling_size_MHz": 0.621, "highest_NQR_line_MHz": 0.186}, "Zn2": {"Vzz_1e21_V_per_m2": 0.01}}}, "structure": {"cell": {"a": 4.339, "c": 6.188}, "sites": [["Zr", "1a", 0, 0, 0], ["Ti", "1d", 0.5, 0.5, 0.5], ["Rh", "4i", 0, 0.5, 0.2605], ["Zn", "1b", 0, 0, 0.5], ["Zn", "1c", 0.5, 0.5, 0]], "relaxed_in": "r²SCAN", "starting_structure": "a calculated one from the Open Quantum Materials Database"}, "ground_state": {"method": "r²SCAN", "program": "dft", "energy_above_hull_meV_per_atom": 7, "magnetic_order": "none"}, "notes_on_the_results": {"notes": ["At Zn1, a coarser mesh of k-points changes the gradient by 8%.", "At Zr, Ti and Rh, a coarser mesh of k-points may change the gradient by up to a quarter, or by 0.04 × 10²¹ V/m² where it is small.", "At Zn2 the asymmetry comes out as 0.00, with Vzz along c, and 67Zn's coupling and highest NQR line as 0.035 and 0.01 MHz. Only Vzz is given as a value, and it shows only that the gradient is near zero, since in a metal so small a one may be mostly the k-mesh's noise."]}, "run_times": {"this_property": ["r²SCAN single point with electric field gradients (8 atoms, 3,388 k-points): 13 s on 16 vCPUs (AMD EPYC).", "r²SCAN single point with electric field gradients (8 atoms, 1,694 k-points): 32 s on 4 vCPUs (AMD EPYC).", "Together these used 5.6 vCPU-minutes."]}}